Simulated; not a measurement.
{"formula": "BaSrCaMgSi2O8", "space_group": "P3m1", "property": "Seebeck coefficient against doping and temperature", "of": {"carriers": "holes"}, "method": {"name": "Boltzmann equation at a constant relaxation time, on r²SCAN's bands with spin–orbit coupling", "program": "The DFT code and BoltzTraP2 26.3.1", "known_error": "In our only tests with gaps over 1 eV in r²SCAN, on three oxides and TiCoSb, whose gaps reach 2.2 eV, it fell short of all 14 measured coefficients, typically by a third."}, "notes": ["BoltzTraP2 interpolated the bands from 129 k-points that symmetry leaves distinct, and misses further points near the edges by about 1 meV.", "Each mass is that of one parabolic band with as many holes and the same conductivity or Seebeck coefficient.", "The values without an axis are for grains of all orientations side by side.", "While one sign of carrier conducts, the coefficient depends on how the relaxation time changes with energy, and not on its length. The second set of values has scattering in proportion to the density of states, which in doped crystals missed measurements by more, nearly always falling short, and sometimes had the wrong sign.", "Doping only moves the Fermi level in the static crystal's bands, which is crude at 10²¹ per cm³. Phonon drag and polarons are left out, and whether the crystal can be so doped or so heated isn't calculated.", "The remaining notes are on the crystal's structure and ground state.", "The gap in r²SCAN is typically 20 to 30% too narrow, by our tests."], "caution": "Some of these results are doubtful; see the notes after them.", "values": {"net_doping_per_cm3": [1e+18, 1e+19, 1e+20, 1e+21], "seebeck_coefficient_microvolt_per_K": {"300 K": [782, 584, 387, 193], "600 K": [840, 642, 444, 246], "900 K": [874, 676, 478, 279]}, "seebeck_coefficient_with_scattering_by_density_of_states_microvolt_per_K": {"300 K": [725, 527, 334, 172], "600 K": [819, 621, 423, 229], "900 K": [856, 658, 460, 262]}, "seebeck_coefficient_by_axis_microvolt_per_K": {"a": {"300 K": [791, 593, 395, 201], "600 K": [860, 662, 463, 266], "900 K": [901, 703, 505, 307]}, "c": {"300 K": [778, 580, 382, 188], "600 K": [829, 630, 432, 233], "900 K": [855, 656, 458, 258]}}, "conductivity_over_relaxation_time_1e18_per_ohm_m_s": {"300 K": [0.0064, 0.063, 0.63, 6.0], "600 K": [0.0053, 0.053, 0.53, 5.1], "900 K": [0.0046, 0.046, 0.46, 4.5]}, "conductivity_over_relaxation_time_by_axis_1e18_per_ohm_m_s": {"a": {"300 K": [0.0033, 0.033, 0.32, 3.2], "600 K": [0.003, 0.03, 0.3, 3.0], "900 K": [0.0029, 0.029, 0.29, 2.9]}, "c": {"300 K": [0.013, 0.13, 1.2, 12], "600 K": [0.0099, 0.099, 0.99, 9.5], "900 K": [0.008, 0.08, 0.8, 7.7]}}, "fermi_level_below_the_valence_band_top_eV": {"300 K": [-0.17, -0.11, -0.05, 0.02], "600 K": [-0.39, -0.27, -0.15, -0.03], "900 K": [-0.63, -0.46, -0.28, -0.09]}, "conductivity_mass_in_electron_masses": {"300 K": [4.4, 4.4, 4.5, 4.7], "600 K": [5.3, 5.3, 5.3, 5.5], "900 K": [6.1, 6.1, 6.1, 6.2]}, "seebeck_mass_in_electron_masses": {"300 K": [9.4, 9.4, 9.4, 9.0], "600 K": [7.3, 7.3, 7.3, 7.1], "900 K": [6.4, 6.4, 6.3, 6.2]}, "highest_power_factor_over_relaxation_time_1e10_W_per_m_K2_s": {"300 K": 22, "600 K": 31, "900 K": 35}, "doping_at_that_power_factor_per_cm3": {"300 K": 1e+21, "600 K": 1e+21, "900 K": 1e+21}, "seebeck_coefficient_at_that_power_factor_microvolt_per_K": {"300 K": 193, "600 K": 246, "900 K": 279}, "gap_of_these_bands_eV": 5.73}, "structure": {"cell": {"a": 5.463, "c": 6.908}, "sites": [["Ba", "1a", 0, 0, 0], ["Sr", "1b", "1/3", "2/3", 0.3441], ["Ca", "1c", "2/3", "1/3", 0.6645], ["Mg", "1a", 0, 0, 0.5009], ["Si", "1b", "1/3", "2/3", 0.7739], ["Si", "1c", "2/3", "1/3", 0.2262], ["O", "1b", "1/3", "2/3", 0.0046], ["O", "1c", "2/3", "1/3", 0.9923], ["O", "3d", 0.1747, 0.8253, 0.6783], ["O", "3d", 0.8247, 0.1753, 0.3231]], "relaxed_in": "r²SCAN", "starting_structure": "a calculated one from the Materials Project"}, "ground_state": {"method": "r²SCAN", "program": "dft", "energy_above_hull_meV_per_atom": 14, "magnetic_order": "none"}, "notes_on_the_results": {"notes": ["The bands have a gap of 5.73 eV, against a gap of 5.74 eV without spin–orbit coupling.", "Within 0.3 eV of their top, the valence bands have maxima at K (2 valleys), at A (one valley, 0.13 eV lower), at a point near k = (0, 0, 0.27) (2 valleys, 0.15 eV lower), at M (3 valleys, 0.18 eV lower) and further off at other points. Here k is in the reciprocal axes of the conventional cell. Valleys with a barrier of under 15 meV between them count as one.", "The highest power factor is sought among the dopings of 10¹⁷ to 10²¹ per cm³ that give the coefficient the carriers' own sign, and leave the Fermi level within 0.5 eV of the gap. At 300, 600 and 900 K it is still rising at one of those limits."]}, "run_times": {"this_property": ["r²SCAN+SOC single point with band energies, 3 runs (14 atoms, 72 k-points): from 14 s (bands at 18 k-points) to 36 s (bands at 38 k-points) on 16 vCPUs, summing to 75 s.", "BoltzTraP2, band interpolation and Boltzmann transport (14 atoms, 28 bands, 129 irreducible k-points): 8 s on 4 vCPUs (AMD EPYC).", "BoltzTraP2, band interpolation and search for valleys (14 atoms, 28 bands, 129 irreducible k-points): 3 s on 4 vCPUs (AMD EPYC).", "Together these used 21 vCPU-minutes."]}}